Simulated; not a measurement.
{"title": "Diffusion of Rh through W, by vacancies", "series": ["Guests in W, on the host's site", "Rh in elemental metals, on the host's site"], "method": "Plane-wave PAW DFT in our DFT code, in a neutral periodic cell of the ideal crystal, of fixed size, at 0 K, with no zero-point energy or spin–orbit coupling. The learned potential PET-OMat-S 1.0 proposed starting structures, and gives none of the values. r²SCAN relaxed them with quicker settings: a 2×2×2 k-mesh, a smearing of 0.2 eV, coarser grids, larger cores for a host's late metals, and plane waves that fade out around 390 eV. r²SCAN's energies are single points at those structures, on a 5×5×5 mesh (interpolated from a coarser one) with that cutoff at 450 eV and a search for lower electronic and magnetic states, and are extrapolated from a smearing of 0.1 eV to none. PBEsol, RPBE and optB86b-vdW gave single points on the coarse mesh, with spin only where r²SCAN has moments and with those structures stretched to each one's own lattice, and take r²SCAN's correction for the mesh.", "search": "The potential found 3 forms and tried 15 paths between them. r²SCAN then made 4 relaxations, screened the saddles that could matter by single points, and made 3 climbing-image elastic bands, from bent starts. No saddle's vibrations were calculated. The search allows one vacancy, within 5.0 Å of the guest, and at most one host atom on a wrong site, so it leaves out clusters of vacancies. This is diffusion through the perfect lattice, while in a real film grain boundaries are often much faster.", "definitions": "The migration barrier is the highest saddle of the lowest path found on which the guest can travel without end, over the defect's lowest form. The pair has to travel as a whole, so the vacancy must also get round the guest, or leave it and come back. A binding energy is positive where the two attract. The activation energies are the highest saddle over the lone guest on its site, with and without the cost of making the vacancy, and hold at low temperature while few guests are paired. But where a vacancy costs less than the binding energy, most guests on these sites are paired in equilibrium, so the one with equilibrium vacancies counts from the pair, and equals the migration barrier. Clusters aren't allowed for. A guest that prefers another sort of site has to pay that difference too. A removed host atom joins the host. A relaxation volume is by how much the defect would swell a free crystal, and directions are on the conventional cell's three axes.", "known_errors": "Against measurements, the main method's activation energies were 7% off on average (0.23 eV, and at worst 32% too low, for Pt in Pt) for self-diffusion in 9 metals, and 6% off on average (0.22 eV, and at worst 17% too high, for Al in Zr) for 14 solutes in Ni, W, Ti and Zr. Differences between guests in one host were off by 0.28 eV, which is 74% of their mean size, and 10 of the 11 over 0.3 eV had the right sign. That misses our mark for the differences. The barrier wasn't checked apart from the other terms. In tests, a final mesh 1.6 times as dense moved 9 barriers by 0.01 eV on average (0.4% of their size, and 0.03 eV at most), and 21 vacancies' formation energies by 0.03 eV on average (1.4% of their size, and 0.13 eV at most). Cells of twice the size moved 14 barriers by 0.09 eV on average (3.0% of their size, and 0.39 eV at most), and 12 vacancies' formation energies by 0.07 eV on average (2.3% of their size, and 0.29 eV at most). VASP in our DFT code's place moved 7 barriers by 0.01 eV on average (0.3% of their size, and 0.02 eV at most), and 4 vacancies' formation energies by 0.01 eV on average (0.3% of their size, and 0.02 eV at most). The search can miss a lower path or form. Of 53 routes that a test searched again, twice as hard and with other potentials, 4 ended with a saddle or a resting form over 0.1 eV lower, and 2 with one that much higher, by up to 23% of the barrier. Binding energies are less sure in proportion. The denser mesh moved 7 of them by 0.03 eV on average (9% of their size, and 0.06 eV at most), and the larger cells moved 10 by 0.04 eV (10%, and 0.14 eV at most).", "host": {"name": "W", "structure": "body-centred cubic", "space_group": "Im-3m (229)", "r²SCAN lattice constants, Å": [3.169, 3.169, 3.169], "r²SCAN bulk modulus, GPa": 319, "supercell": "108 sites, at least 13.44 Å from their images"}, "values": {"migration barrier, eV": {"r²SCAN": 1.85, "PBEsol": 1.7, "RPBE": 1.64, "optB86b-vdW": 1.67}, "vacancy's formation energy, eV": {"r²SCAN": 3.61, "PBEsol": 3.42, "RPBE": 3.24, "optB86b-vdW": 3.28}, "activation energy with equilibrium vacancies, eV": {"r²SCAN": 4.82, "PBEsol": 4.5, "RPBE": 4.29, "optB86b-vdW": 4.37}, "binding energy of the lowest pair, eV": {"r²SCAN": 0.64, "PBEsol": 0.61, "RPBE": 0.59, "optB86b-vdW": 0.58}, "activation energy at a fixed concentration of vacancies, eV": {"r²SCAN": 1.21, "PBEsol": 1.09, "RPBE": 1.05, "optB86b-vdW": 1.09}, "r²SCAN binding energy of a pair 4.48 Å apart, partly with the quicker settings, eV": 0.04, "the path's highest hop that moves the guest": {"in which": "the guest moves 2.67 Å", "its top over the lowest pair, eV": {"r²SCAN": 1.21, "PBEsol": 1.02, "RPBE": 1.01, "optB86b-vdW": 0.96}}, "directions": "That barrier is for travel in all three dimensions.", "agreement": "r²SCAN, PBEsol, RPBE and optB86b-vdW put the migration barrier from 1.64 to 1.85 eV, a spread of 11% of r²SCAN's value."}, "rates": {"about": "Each is log₁₀ of a rate in s⁻¹, as ν exp(−E/kT) with that functional's energy. ν is 2.6 THz, the frequency in a sine-shaped well of the limiting hop's r²SCAN height, length and mass. That leaves out the entropy and the number of equivalent hops, which can add two or more decades, and an error of 0.1 eV is 0.75 decades at 400 °C.", "one pair's passages over the highest saddle": {"100 °C": {"r²SCAN": -12.6, "PBEsol": -10.5, "RPBE": -9.8, "optB86b-vdW": -10.2}, "400 °C": {"r²SCAN": -1.5, "PBEsol": -0.3, "RPBE": 0.1, "optB86b-vdW": -0.1}, "800 °C": {"r²SCAN": 3.7, "PBEsol": 4.4, "RPBE": 4.7, "optB86b-vdW": 4.6}}, "one guest atom's, with equilibrium vacancies": {"100 °C": {"r²SCAN": -52.6, "PBEsol": -48.4, "RPBE": -45.6, "optB86b-vdW": -46.6}, "400 °C": {"r²SCAN": -23.6, "PBEsol": -21.3, "RPBE": -19.7, "optB86b-vdW": -20.3}, "800 °C": {"r²SCAN": -10.2, "PBEsol": -8.7, "RPBE": -7.7, "optB86b-vdW": -8.1}}}, "the lowest form, in r²SCAN": {"form": "The guest is on a site of W, 0.04 Å from its centre. Empty site: W (2.7 Å from the guest).", "guest's nearest atoms' distances, Å": {"W": [2.74, 2.74, 2.74, 2.76, 2.77, 2.77, 2.77, 3.09, 3.1, 3.1, 3.16, 3.16, 3.17]}, "guest's Bader charge, e": -0.82, "guest's Bader volume, Å³": 17.7, "guest's moment, μB": 0.0, "relaxation volume, Å³": -7.2, "atoms around the guest (x y z from it, Å)": "W -1.57 1.59 -1.58; W -1.57 -1.58 1.59; W 1.60 -1.58 -1.58; W -1.57 1.60 1.60; W 1.61 1.59 1.59; W 1.61 1.60 -1.59; W 1.61 -1.59 1.60; W -3.09 0.00 0.00; W 0.00 0.00 -3.10; W 0.00 -3.10 0.00; W 0.03 3.16 0.02; W 0.03 0.02 3.16; W 3.17 0.02 0.02"}, "the highest saddle, in r²SCAN": {"on a hop in which": "an atom of W moves 2.67 Å", "that atom's nearest atoms' distances, Å": {"W": [2.63, 2.64, 2.7, 2.7, 2.74, 3.22, 3.34, 3.35], "Rh": [2.63]}, "guest's nearest atoms' distances, Å": {"W": [2.63, 2.68, 2.71, 2.72, 2.76, 2.8, 2.83, 2.84, 3.04, 3.05, 3.08, 3.19, 3.19]}, "guest's Bader charge, e": -0.91, "guest's Bader volume, Å³": 16.8, "guest's moment, μB": 0.0, "relaxation volume, Å³": -6.7, "atoms around the guest (x y z from it, Å)": "W 0.63 -2.48 -0.63; W 1.56 1.52 -1.56; W -1.63 1.51 -1.55; W 1.56 1.51 1.64; W -1.63 1.51 1.63; W -1.57 -1.69 1.58; W -1.68 -1.65 -1.56; W 1.56 -1.66 1.70; W 3.04 -0.12 0.02; W -0.02 -0.11 -3.05; W -0.04 3.08 0.05; W -3.18 -0.07 0.05; W -0.05 -0.07 3.19"}, "path": {"about": "Energies here are r²SCAN's with the quicker settings, over form A, which is the lowest with the final ones. These hops can be repeated without end, and each round advances the guest by 1.58 Å along [0 1 0] on average.", "forms": {"A": {"energy, eV": 0.0, "form": "The guest is on a site of W, 0.04 Å from its centre. Empty site: W (2.7 Å from the guest)."}, "B": {"energy, eV": 0.54, "form": "The guest is on a site of W, 0.04 Å from its centre. Empty site: W (3.1 Å from the guest)."}}, "hops": [{"from": "A", "to": "B", "in which": "an atom of W moves 2.67 Å", "top, eV": 1.81}, {"from": "B", "to": "A", "in which": "an atom of W moves 2.67 Å", "top, eV": 1.81}, {"from": "A", "to": "A", "in which": "the guest moves 2.67 Å", "top, eV": 1.14}]}, "run_times": ["r²SCAN relaxation of the perfect supercell, in our DFT code (108 atoms): 88 s on 16 vCPUs (AMD EPYC).", "r²SCAN single points at the full cutoff, on the fine mesh with a search for lower electronic states, and on the coarse mesh, in our DFT code (108 atoms): 497 s on 32 vCPUs (AMD EPYC).", "single points in PBEsol, RPBE, optB86b-vdW, in our DFT code, 2 runs (107 to 108 atoms): 181 to 210 s each on 8 vCPUs (AMD EPYC).", "relaxations of a reference crystal or molecule in each functional, in our DFT code, 4 runs (1 atoms): 5 to 12 s each on 8 vCPUs (AMD EPYC).", "a search for forms and paths with the learned potential PET-OMat-S 1.0, which only proposes structures (107 atoms): 161 s on 8 vCPUs (AMD EPYC).", "a stretch of the search for the lowest path, which is many r²SCAN relaxations and elastic bands, in our DFT code (107 atoms): 89 s on one H100.", "r²SCAN single points at the full cutoff, on the fine mesh with a search for lower electronic states, and on the coarse mesh, in our DFT code, 4 runs (107 to 108 atoms): 45 to 52 s each on one H100.", "single points in PBEsol, RPBE, optB86b-vdW, in our DFT code, 2 runs (107 to 108 atoms): 15 to 24 s each on one H100.", "a search for single sites' forms with the learned potential PET-OMat-S 1.0, which only proposes structures, 2 runs (107 to 108 atoms): 67 to 94 s each on 4 vCPUs (AMD EPYC).", "r²SCAN relaxations of one site, in our DFT code, 2 runs (107 to 108 atoms): 191 to 524 s each on 8 vCPUs (AMD EPYC, Intel Xeon Platinum 8488C).", "r²SCAN single points at the full cutoff, on the fine mesh with a search for lower electronic states, and on the coarse mesh, in our DFT code (107 atoms): 911 s on 16 vCPUs (AMD EPYC)."]}